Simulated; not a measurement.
{"formula": "Y3CuSiS7", "space_group": "P6_3", "property": "lattice thermal conductivity", "of": {"temperature_K": 600}, "method": {"name": "the phonons' Boltzmann equation with three-phonon, four-phonon and isotope scattering, and wave-like tunnelling between branches, on forces from r²SCAN", "program": "The DFT code, phono3py 4.13 and FourPhonon 1.3, with our own scripts for the force constants", "known_error": "In our test of r²SCAN near 300 K on 44 crystals that are bonded in three dimensions, it lay typically 13% above single crystals' measured values and 50% above polycrystals', and one in ten was off by a factor of 2."}, "notes": ["The crystal is taken as perfectly ordered, and any mixing of its elements on one kind of site, as in a solid solution, would usually lower the conductivity, and greatly if their masses differ widely.", "The conductivity is a mean over directions, for the perfect lattice as it is at 0 K, whether or not that survives to this temperature.", "The force constants were fitted to the forces in 58 randomly displaced supercells, with Born charges found by perturbation theory with r²SCAN.", "The strongest bonds set the cubic forces' share, which says little of a loosely held atom.", "The carriers' medians are weighted by the heat that each mode carries, and that of the free path needn't be the product of the other two. These medians follow whichever modes still carry the heat, so more scattering can raise them.", "Branches are counted from the lowest at each wavevector.", "The phonons' mesh has 275 wavevectors, and a listed mode's share of the heat is that of all its equivalent wavevectors together. The modes nearest Γ also stand for the longer waves that the mesh misses, so their shares, and those of the lowest frequencies, depend on the mesh.", "Tunnelling between branches is in the conductivity, and is left out of the shares of the heat and of the medians.", "The grains' walls are taken to scatter every phonon. The values by axis within one grain have the bulk crystal's tunnelling.", "An element's sites are numbered in the order in which the structure lists them.", "Wavevectors q are in the reciprocal axes of the conventional cell.", "The remaining notes are on the crystal's structure and ground state.", "r²SCAN puts Cu's and Ag's filled d levels too high, so such a compound's gap is typically 0.6 to 1.1 eV too narrow, and can close."], "structure": {"cell": {"a": 9.887, "c": 5.704}, "sites": [["Y", "6c", 0.1291, 0.3574, 0], ["Cu", "2a", 0, 0, 0.4558], ["Si", "2b", "1/3", "2/3", 0.5892], ["S", "2b", "1/3", "2/3", 0.2209], ["S", "6c", 0.0941, 0.2565, 0.4713], ["S", "6c", 0.1072, 0.5835, 0.7375]], "relaxed_in": "r²SCAN", "starting_structure": "a calculated one from the Materials Project"}, "values": {"conductivity_W_per_m_K": 1.2, "conductivity_by_axis_W_per_m_K": {"a": 1.1, "b": 1.1, "c": 1.4}, "isotopically_pure_conductivity_W_per_m_K": 1.2, "conductivity_in_100_nm_grains_W_per_m_K": 1.0, "conductivity_by_axis_within_one_100_nm_grain_W_per_m_K": {"a": 0.94, "b": 0.94, "c": 1.2}, "frequency_below_which_heat_is_carried_in_100_nm_grains_cm-1": {"50%": 51, "90%": 129}, "percent_of_heat_by_the_lowest_three_branches_in_100_nm_grains": 72, "lattice_thermal_diffusivity_mm2_per_s": 0.6, "isochoric_heat_capacity_MJ_per_m3_K": 1.99, "heat_carriers": {"median_free_path_nm": 16, "median_speed_km_per_s": 2.8, "median_lifetime_ps": 5.0, "percent_of_heat_capacity_that_carries_half_the_heat": 0.47}, "frequency_below_which_heat_is_carried_cm-1": {"50%": 46, "90%": 121}, "percent_of_heat_by_frequency_cm-1": {"0 to 40": 32, "40 to 60": 36, "60 to 80": 13, "80 to 100": 7, "100 to 120": 2, "120 to 140": 3, "140 to 160": 1, "160 to 180": 1, "180 to 200": 1, "over 200": 5}, "percent_of_heat_by_branch": {"1": 24, "2": 29, "3": 24, "4": 3, "5": 2, "6": 3, "7 to 72": 15}, "modes_that_carry_the_most_heat": [{"branch": 3, "at": "q = (1/5, 0, 0)", "equivalent_wavevectors": 6, "frequency_cm-1": 44, "speed_km_per_s": 5.3, "lifetime_ps": 7.5, "percent_of_heat": 8.6}, {"branch": 3, "at": "q = (1/5, 0, 1/11)", "equivalent_wavevectors": 12, "frequency_cm-1": 52, "speed_km_per_s": 4.8, "lifetime_ps": 5.1, "percent_of_heat": 7.7}, {"branch": 2, "at": "q = (1/5, 0, 0)", "equivalent_wavevectors": 6, "frequency_cm-1": 26, "speed_km_per_s": 3.1, "lifetime_ps": 15, "percent_of_heat": 6.0}, {"branch": 2, "at": "q = (1/5, 0, 1/11)", "equivalent_wavevectors": 12, "frequency_cm-1": 31, "speed_km_per_s": 3.1, "lifetime_ps": 9.4, "percent_of_heat": 5.9}, {"branch": 1, "at": "q = (1/5, 0, 0)", "equivalent_wavevectors": 6, "frequency_cm-1": 25, "speed_km_per_s": 3.1, "lifetime_ps": 12, "percent_of_heat": 4.7}, {"branch": 1, "at": "q = (1/5, 0, 1/11)", "equivalent_wavevectors": 12, "frequency_cm-1": 27, "speed_km_per_s": 2.7, "lifetime_ps": 8.5, "percent_of_heat": 4.2}, {"branch": 3, "at": "q = (0, 0, 1/11)", "equivalent_wavevectors": 2, "frequency_cm-1": 27, "speed_km_per_s": 4.9, "lifetime_ps": 16, "percent_of_heat": 3.5}, {"branch": 2, "at": "q = (1/5, 0, 2/11)", "equivalent_wavevectors": 12, "frequency_cm-1": 41, "speed_km_per_s": 2.9, "lifetime_ps": 6.1, "percent_of_heat": 2.6}], "heat_capacity_weighted_anharmonic_linewidth_percent_of_frequency": 3.9, "that_linewidth_without_four_phonon_scattering_percent": 2.5, "cubic_forces_at_classical_thermal_displacements_percent_of_harmonic": 23, "four_phonon_percent_of_heat_carrying_phonons_scattering": 10, "tunnelling_percent_of_conductivity": 24}, "ground_state": {"method": "r²SCAN", "program": "dft", "energy_above_hull_meV_per_atom": 0, "magnetic_order": "none"}, "notes_on_the_results": {"notes": ["The conductivity would be 10% higher without four-phonon scattering, and unchanged in the relaxation-time approximation.", "Our own correction for the longest sound waves, which phono3py's mesh samples poorly, gives 14% of the conductivity.", "Tunnelling isn't calculated again for the mean values without four-phonon scattering, with one isotope of each element and in grains, but is held at 0.29 W/(m K).", "By the fitted force constants, the lowest optical mode at Γ is 59 cm⁻¹, with 59% of its kinetic energy on Y, 21% on S (15% on S2) and 19% on Cu; and the lowest mode of the waves that double the cell, at M, is 50 cm⁻¹, with 41% of its kinetic energy on Cu, 29% on Y and 29% on S (24% on S2).", "A separate calculation of its harmonic spectrum, by frozen waves, found no imaginary mode at its own wavevectors."]}, "run_times": {"this_property": ["Drawing of randomly displaced supercells: 2 s on 4 vCPUs (AMD EPYC).", "r²SCAN single point, 62 runs: from 11 s (72 atoms, 3 k-points) to 64 s (120 atoms, 9 k-points) on 16 vCPUs (AMD EPYC), summing to 28 min.", "r²SCAN DFPT permittivity and Born charges with their ground state (24 atoms, 45 k-points, further k-points of its own for the field's response): 36 s on 16 vCPUs (AMD EPYC).", "phono3py and FourPhonon, phonon Boltzmann transport with three-phonon scattering and randomly sampled four-phonon processes, after a fit of force constants to given forces (24 atoms, 275 three-phonon q-points): 4.5 min on 16 vCPUs (AMD EPYC).", "Together these used 8.9 vCPU-hours."]}}